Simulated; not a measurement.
{"formula": "FeSiP3O11", "space_group": "R-3c", "property": "lattice thermal conductivity", "of": {"temperature_K": 600}, "method": {"name": "the phonons' Boltzmann equation with three-phonon, four-phonon and isotope scattering but none by spins, and wave-like tunnelling between branches, on forces from r²SCAN+U", "program": "The DFT code, phono3py 4.13 and FourPhonon 1.3, with our own scripts for the force constants", "known_error": "In our test of r²SCAN near 300 K on 44 crystals that are bonded in three dimensions, it lay typically 13% above single crystals' measured values and 50% above polycrystals', and one in ten was off by a factor of 2. None of those was a metal or a magnet, or held hydrogen."}, "notes": ["The conductivity is a mean over directions, for the perfect lattice as it is at 0 K, whether or not that survives to this temperature.", "The force constants were fitted to the forces in 24 randomly displaced supercells, with Born charges found by perturbation theory with PBEsol+U, on the crystal as relaxed in that, with a U of 3.5 eV on Fe.", "The forces are those of the antiferromagnetic state that was calculated, at 0 K. Heat that the spins carry is left out, and so is their scattering of phonons. That scattering would lower the lattice's part, above all where the spins are disordered. In our test at 300 K, MnF₂, MnO and MnTe, and NiO and Fe₂O₃ with a U, came out at 0.7 to 1.4 times their measured conductivities, but Cr₂O₃ at 3.4 times.", "The strongest bonds set the cubic forces' share, which says little of a loosely held atom.", "The carriers' medians are weighted by the heat that each mode carries, and that of the free path needn't be the product of the other two. These medians follow whichever modes still carry the heat, so more scattering can raise them.", "Branches are counted from the lowest at each wavevector.", "The phonons' mesh has 75 wavevectors, and a listed mode's share of the heat is that of all its equivalent wavevectors together. The modes nearest Γ also stand for the longer waves that the mesh misses, so their shares, and those of the lowest frequencies, depend on the mesh. The four-phonon rates are sampled at random, so the lifetime and share of a mode that is scattered mostly that way can be far off.", "Tunnelling between branches is in the conductivity, and is left out of the shares of the heat and of the medians.", "An element's sites are numbered in the order in which the structure lists them.", "The heat capacity and the diffusivity too are the vibrations' alone.", "Wavevectors q are in the reciprocal axes of the conventional cell.", "The remaining notes are on the crystal's structure and ground state.", "In our tests on oxides, the gap in r²SCAN with a U missed measured ones by 0.5 eV on average, and was about as often too wide as too narrow.", "r²SCAN+U can choose the wrong magnetic order, or give one to a crystal that really has none."], "structure": {"cell": {"a": 8.326, "c": 39.23}, "sites": [["Fe", "12c", 0, 0, 0.158], ["Si", "12c", 0, 0, 0.0402], ["P", "36f", 0.0005, 0.2945, 0.2133], ["O", "6b", 0, 0, 0], ["O", "18e", 0.2101, 0, 0.25], ["O", "36f", 0.0434, 0.2016, 0.5534], ["O", "36f", 0.0771, 0.2199, 0.8719], ["O", "36f", 0.0898, 0.2256, 0.1887]], "relaxed_in": "r²SCAN+U (U = 2.5 eV on Fe)", "starting_structure": "a measured one from the Crystallography Open Database"}, "values": {"conductivity_W_per_m_K": 2.3, "conductivity_by_axis_W_per_m_K": {"a": 2.2, "b": 2.2, "c": 2.5}, "isotopically_pure_conductivity_W_per_m_K": 2.3, "conductivity_in_100_nm_grains_W_per_m_K": 2.1, "conductivity_by_axis_within_one_100_nm_grain_W_per_m_K": {"a": 2.0, "b": 2.0, "c": 2.2}, "frequency_below_which_heat_is_carried_in_100_nm_grains_cm-1": {"50%": 67, "90%": 328}, "percent_of_heat_by_the_lowest_three_branches_in_100_nm_grains": 48, "lattice_thermal_diffusivity_mm2_per_s": 0.81, "isochoric_heat_capacity_MJ_per_m3_K": 2.83, "heat_carriers": {"median_free_path_nm": 11, "median_speed_km_per_s": 3.2, "median_lifetime_ps": 3.9, "percent_of_heat_capacity_that_carries_half_the_heat": 0.45}, "frequency_below_which_heat_is_carried_cm-1": {"50%": 63, "90%": 268}, "percent_of_heat_by_frequency_cm-1": {"0 to 100": 71, "100 to 200": 15, "200 to 300": 4, "300 to 400": 2, "400 to 500": 1, "500 to 600": 1, "over 600": 5}, "percent_of_heat_by_branch": {"1": 20, "2": 25, "3": 9, "4": 4, "5": 10, "6": 1, "7 to 192": 31}, "modes_that_carry_the_most_heat": [{"branch": 2, "at": "q = (1/5, 0, 0)", "equivalent_wavevectors": 6, "frequency_cm-1": 36, "speed_km_per_s": 3.9, "lifetime_ps": 12, "percent_of_heat": 9.9}, {"branch": 1, "at": "q = (1/5, 0, 0)", "equivalent_wavevectors": 6, "frequency_cm-1": 29, "speed_km_per_s": 3.3, "lifetime_ps": 11, "percent_of_heat": 6.7}, {"branch": 5, "at": "q = (0, 0, 1)", "equivalent_wavevectors": 2, "frequency_cm-1": 64, "speed_km_per_s": 6.8, "lifetime_ps": 6.9, "percent_of_heat": 6.5}, {"branch": 3, "at": "q = (1/5, 0, 0)", "equivalent_wavevectors": 6, "frequency_cm-1": 52, "speed_km_per_s": 5.0, "lifetime_ps": 4.2, "percent_of_heat": 5.8}, {"branch": 1, "at": "q = (1/5, 0, 1)", "equivalent_wavevectors": 6, "frequency_cm-1": 45, "speed_km_per_s": 3.7, "lifetime_ps": 6.8, "percent_of_heat": 4.6}, {"branch": 1, "at": "q = (0, 1/5, 1)", "equivalent_wavevectors": 6, "frequency_cm-1": 44, "speed_km_per_s": 3.6, "lifetime_ps": 6.6, "percent_of_heat": 4.2}, {"branch": 2, "at": "q = (0, 1/5, 1)", "equivalent_wavevectors": 6, "frequency_cm-1": 52, "speed_km_per_s": 3.8, "lifetime_ps": 5.9, "percent_of_heat": 4.2}, {"branch": 2, "at": "q = (1/5, 0, 1)", "equivalent_wavevectors": 6, "frequency_cm-1": 50, "speed_km_per_s": 3.4, "lifetime_ps": 6.4, "percent_of_heat": 3.6}], "heat_capacity_weighted_anharmonic_linewidth_percent_of_frequency": 3.6, "that_linewidth_without_four_phonon_scattering_percent": 2.4, "cubic_forces_at_classical_thermal_displacements_percent_of_harmonic": 19, "four_phonon_percent_of_heat_carrying_phonons_scattering": 32, "tunnelling_percent_of_conductivity": 41}, "ground_state": {"method": "r²SCAN+U", "program": "dft", "energy_above_hull_meV_per_atom": 0, "magnetic_order": "antiferromagnetic"}, "notes_on_the_results": {"notes": ["The conductivity would be 34% higher without four-phonon scattering, and unchanged in the relaxation-time approximation.", "Our own correction for the longest sound waves, which phono3py's mesh samples poorly, gives 12% of the conductivity.", "The grains' walls are taken to scatter every phonon. The conductivity in grains includes 0.94 W/(m K) of tunnelling, which was calculated again with the walls' scattering added to the modes' widths. The values by axis within one grain include tunnelling.", "Tunnelling isn't calculated again for the mean values without four-phonon scattering and with one isotope of each element, but is held at 0.94 W/(m K).", "By the fitted force constants, the lowest optical mode at Γ is 56 cm⁻¹, moving the atoms mostly perpendicular to c, with 59% of its kinetic energy on O (18% on O5 and 18% on O4), 20% on Fe and 19% on P; and the lowest mode of the waves that double the cell, at q = (0, 0, 3/2), is 38 cm⁻¹, moving the atoms mostly perpendicular to c, with 53% of its kinetic energy on O (19% on O5 and 15% on O4), 24% on P and 17% on Fe. Under 40 cm⁻¹ the fit can be off by tens of cm⁻¹, and can hide a weak instability. A mode can be low because its atoms are heavy, so these shares needn't show which atom is held most loosely.", "A separate calculation of its harmonic spectrum, by frozen waves, found no imaginary mode at its own wavevectors."]}, "run_times": {"this_property": ["Drawing of randomly displaced supercells: 6 s on 4 vCPUs (Intel Xeon).", "r²SCAN+U single point, 28 runs (spin-polarised): from 30 s (192 atoms, 2 k-points) to 3.0 min (320 atoms, 4 k-points) on 16 vCPUs, summing to 32 min.", "PBEsol+U single point, 2 runs (64 atoms, spin-polarised): 26 s (16 k-points) and 37 s (49 k-points) on 16 vCPUs (AMD EPYC).", "PBEsol+U relaxation (64 atoms, 16 k-points, spin-polarised, 6 steps): 27 s on 16 vCPUs (AMD EPYC).", "PBEsol+U single point with band energies, 2 runs (64 atoms, 49 k-points, spin-polarised): 46 s (bands at 8 k-points) and 76 s (bands at 27 k-points) on 16 vCPUs (AMD EPYC).", "PBEsol+U DFPT permittivity and Born charges with their ground state (64 atoms, 25 k-points, further k-points of its own for the field's response, spin-polarised): 2.4 min on 16 vCPUs (AMD EPYC).", "phono3py and FourPhonon, phonon Boltzmann transport with three-phonon scattering and randomly sampled four-phonon processes, after a fit of force constants to given forces (64 atoms, 75 three-phonon q-points): 8.7 min on 16 vCPUs (AMD EPYC).", "Together these used 12 vCPU-hours."]}}